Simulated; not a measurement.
{"formula": "Be2PN3", "space_group": "Cmc2_1", "property": "pair of antisites", "of": {"defect": "N and P on each other's sites", "charge": 0}, "method": {"name": "r²SCAN supercell, relaxed in a fixed cell", "program": "dft", "known_error": "It wasn't checked against measurement; in our tests larger cells changed it by up to 0.52 eV, and may change it by more where the two atoms aren't neighbours or leave their sites."}, "notes": ["Two nearby atoms of unlike elements, from among N and P, were exchanged in a supercell of 96 atoms that repeats every 9.7 Å, and all atoms were relaxed in the fixed cell.", "Only the neutral defect was calculated, though in a crystal with a gap a charged one may cost less.", "An element's sites are numbered in the order in which the structure lists them.", "The remaining notes are on the crystal's structure and ground state.", "The gap in r²SCAN is typically 20 to 30% too narrow, by our tests."], "structure": {"cell": {"a": 8.428, "b": 4.873, "c": 4.564}, "sites": [["Be", "8b", 0.1714, 0.1613, 0], ["P", "4a", 0, 0.3236, 0.484], ["N", "4a", 0, 0.3509, 0.8554], ["N", "8b", 0.16, 0.1733, 0.3794]], "relaxed_in": "r²SCAN", "starting_structure": "a calculated one, made by putting other elements into a structure from the Materials Project or the Crystallography Open Database and relaxing it with the learned potential PET-OMat"}, "values": {"energy_to_exchange_two_nearby_atoms_eV": 9.86}, "ground_state": {"method": "r²SCAN", "program": "dft", "energy_above_hull_meV_per_atom": 0, "magnetic_order": "none"}, "notes_on_the_results": {"notes": ["The cheapest pair is N1–P (1.69 Å), whose exchange takes 9.86 eV.", "The mean distance to the atoms that were nearest to each site goes from 1.77 to 1.96 Å with P on N1's site (2 Be, 1 P and 1 N, which end at 1.73 to 2.06 Å) and from 1.65 to 1.66 Å with N on P's site (1 P and 3 N, which end at 1.33 to 2.25 Å). Those atoms are each site's nearest before the swap, and needn't be so afterwards.", "The crystal's gap in r²SCAN is 5.53 eV, and the swap leaves 4.0 electrons in it, about 0.7 eV above the valence band, and 2.0 empty states in it, about 2.4 eV above the valence band, and 2.0 empty states in it, about 4.8 eV above the valence band.", "A learned potential (PET-OMat) gave DFT its first guesses, and found no other low minimum by pushing the atoms around this pair, leaving aside any in which it goes back. Also relaxed: N2–P (1.61 Å), 0.35 eV higher. The relaxation kept any symmetry that the pair has, which may be all that stops its atoms from going back."]}, "run_times": {"this_property": ["The learned potential PET-OMat, relaxations of a supercell with an antisite pair (96 atoms, 2 defect positions): 2.0 min on 16 vCPUs (Intel Xeon).", "r²SCAN relaxation in a fixed cell, 3 runs (96 atoms, 2×2×2 k-mesh): from 19 s (5 steps) to 25 s (6 steps) on 16 vCPUs (AMD EPYC), summing to 69 s.", "r²SCAN single point, 5 runs (96 atoms): from 25 s to 36 s (both of those: 2×2×2 k-mesh, spin-polarised) on 16 vCPUs (AMD EPYC), summing to 2.5 min.", "r²SCAN single point, 2 runs (12 atoms): 4 s (64 k-points) and 6 s (216 k-points) on 4 vCPUs (AMD EPYC).", "Together these used 91 vCPU-minutes.", "Its runs, timed or not, include those on the perfect crystal."]}}